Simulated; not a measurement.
{"formula": "Y2O3", "space_group": "Pnma", "property": "surface energy and band edges", "of": {"face": "(1 0 1)", "termination": "Y, with O at 0.50 Å beneath it as cut"}, "method": {"name": "r²SCAN on a slab, with HSE06 for the band edges that are marked so", "program": "dft", "known_error": "In our tests on ten faces, ionisation energies were on average 0.4 eV off in HSE06 and 0.8 in r²SCAN, and up to 1.1 and 1.7 too low (MgO), and seven faces' affinities 0.3 and 0.4 eV off on average, and up to 0.9 and 1.2; the surface energy is untested."}, "notes": ["The cut isn't flat, but goes round some atoms.", "The cut breaks 25.4 Y–O (2.31 to 2.67 Å) bonds per nm², for the two new faces together.", "The slab is bare and stoichiometric. A learned potential (PET-OMat) chose its cut and starting positions, from which r²SCAN relaxed it, with its middle held. A reconstruction may have been missed.", "The remaining notes are on the crystal's structure and ground state.", "The gap in r²SCAN is typically 20 to 30% too narrow, by our tests."], "caution": "The crystal's structure or ground state is in some doubt; see the notes after the results.", "structure": {"cell": {"a": 5.975, "b": 3.315, "c": 12.926}, "sites": [["Y", "4c", 0.1822, 0.25, 0.198], ["Y", "4c", 0.2594, 0.25, 0.9492], ["O", "4c", 0.0255, 0.25, 0.3916], ["O", "4c", 0.1287, 0.25, 0.7806], ["O", "4c", 0.3614, 0.25, 0.5631]], "relaxed_in": "r²SCAN", "starting_structure": "a calculated one from the Materials Cloud three-dimensional crystals database, as copied in the data set Massive Atomic Diversity", "slab": {"atoms": 60, "thickness_A": 16.3, "surface_cell": {"a": 3.31, "b": 14.24, "gamma": 90.0}}}, "values": {"surface_energy_J_per_m2": 1.28, "ionisation_energy_eV": 4.71, "electron_affinity_eV": 1.41, "ionisation_energy_hse06_eV": 5.33, "electron_affinity_hse06_eV": 1.06, "gap_at_face_eV": 3.3, "tensile_surface_stress_averaged_over_directions_N_per_m": -0.9, "outer_atoms_move_out_from_slab_middle_A": {"Y": -0.25}}, "measured": ["Measured on Y2O3 (Ia-3): electron affinity 1.84 eV.", "Measured on Y2O3 (cubic, Ia-3): mean surface energy 1.66 J/m² (surface enthalpy)."], "ground_state": {"method": "r²SCAN", "program": "dft", "energy_above_hull_meV_per_atom": 101, "magnetic_order": "none"}, "notes_on_the_results": {"notes": ["The remaining notes are on the crystal's structure and ground state.", "The crystal lies 101 meV per atom above another structure of this formula, a measured one (COD 1513300) in space group Ia-3."]}, "run_times": {"this_property": ["The learned potential PET-OMat, first guess at the structure, which DFT may not use (20 atoms): 13 s on 4 vCPUs (AMD EPYC).", "The learned potential PET-OMat, screening and relaxations of candidate slabs, 3 runs (at most 128 atoms): from 90 s (1 face) to 8.3 min (16 faces) on 16 vCPUs, summing to 13 min.", "r²SCAN relaxation in a fixed cell (40 atoms, 10 k-points, cell with vacuum, 6 steps): 36 s on 4 vCPUs (AMD EPYC 9R45).", "r²SCAN relaxation in a fixed cell, 5 runs (cell with vacuum): from 22 s (60 atoms, 5 k-points, 7 steps) to 55 s (60 atoms, 10 k-points, 6 steps) on 16 vCPUs, summing to 2.7 min.", "r²SCAN single point, 6 runs: from 17 s (20 atoms, 70 k-points) to 47 s (40 atoms, 14 k-points, cell with vacuum) on 4 vCPUs (Intel Xeon), summing to 2.7 min.", "r²SCAN single point, 6 runs (cell with vacuum): from 8 s (40 atoms, 14 k-points) to 78 s (60 atoms, 14 k-points) on 16 vCPUs, summing to 3.0 min.", "r²SCAN single point with band energies, 3 runs (14 k-points, bands at 23 k-points, cell with vacuum): from 32 s (60 atoms) to 2.6 min (100 atoms) on 16 vCPUs, summing to 4.1 min.", "r²SCAN single point with band energies, 2 runs (20 atoms, bands at 1 k-point): 17 s (24 k-points) and 17 s (30 k-points) on 4 vCPUs (Intel Xeon).", "HSE06 single point with band energies (20 atoms, 24 k-points, bands at 2 k-points): 25 s on 16 vCPUs (Intel Xeon).", "HSE06 single point, 3 runs (4 k-points, cell with vacuum): from 19 s to 1.8 min (both of those: 40 atoms) on 16 vCPUs, summing to 3.9 min.", "Together these used 7.4 vCPU-hours.", "These runs were for 3 cuts of its faces together."]}}